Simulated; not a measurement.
{"series": "Exchange of hydroxide, oxide or water for C₃H₆O₃, to give Si(IV) with 1 × L-lactate, at a net charge of q", "what_changes": "the net charge q, by protons", "about": "These values are gathered from the members' own records, and the series may have further members that aren't given here. A pair of members is compared in the methods that have both. The methods disagree on it if two put it in opposite orders, each by more than any stated margin, and it's otherwise too close to tell if one is within that margin. Signs are counted likewise. A percentage is null where the mean size is within the margin. Agreement between methods doesn't show that they're right.", "quantities": [{"quantity": "log₁₀ K of exchange, with 12 outer waters", "methods_and_checks": ["Single points in def2-TZVPD and SMD water, with any CCSD(T) in a local approximation (DLPNO) and near its basis limit, on B3LYP-D4's structures and vibrations of the lowest forms that a learned potential proposed, at 25 °C. Any CCSD(T) has ωB97M-V's outer waters. All methods share their arrangements, which scatter by about 6 kJ/mol a solute, so small differences between members may be chance. We found too few measured constants of this sort to check it. As a rough guide, this is the check of our binding constants. Against 553 binding constants that were measured, or follow from measured constants, ωB97M-V's values with 12 outer waters were 2.5 powers of ten off on average (50% of their mean size), with a mean error of +1.8."], "members": [{"member": "q = 0", "note": "[Si(OH)₄] + C₃H₆O₃ ⇌ [Si(C₃H₅O₃)(OH)₃] + H₂O.", "ωB97M-V": -2.5, "PBE0-D3(BJ)": -1.6, "r²SCAN-D4": -2.5, "CCSD(T)": -2.7}, {"member": "q = −1", "note": "[SiO(OH)₃]⁻ + C₃H₆O₃ ⇌ [Si(C₃H₄O₃)(OH)₃]⁻ + H₂O.", "ωB97M-V": 6.2, "PBE0-D3(BJ)": 4.0, "r²SCAN-D4": 3.9, "CCSD(T)": 6.2}, {"member": "q = −2", "note": "[SiO₂(OH)₂]²⁻ + C₃H₆O₃ ⇌ [SiO(C₃H₄O₃)(OH)₂]²⁻ + H₂O.", "ωB97M-V": 7.0, "PBE0-D3(BJ)": 6.1, "r²SCAN-D4": 4.2, "CCSD(T)": 7.1}], "agreement": {"margin": 0.5, "all methods": {"on_each_member's_sign": {"agree": 3, "disagree": 0}, "on_each_pair's_order": {"agree": 2, "disagree": 0, "too_close_to_tell": 1}}, "PBE0-D3(BJ) against ωB97M-V": {"on_each_member's_sign": {"agree": 3, "disagree": 0}, "on_each_pair's_order": {"agree": 3, "disagree": 0}, "mean_difference": -0.733, "mean_absolute_difference_as_percent_of_the_mean_size": 25.5, "mean_absolute_difference_in_changes_between_members_as_percent_of_their_mean_size": 32.6}, "r²SCAN-D4 against ωB97M-V": {"on_each_member's_sign": {"agree": 3, "disagree": 0}, "on_each_pair's_order": {"agree": 2, "disagree": 0, "too_close_to_tell": 1}, "mean_difference": -1.7, "mean_absolute_difference_as_percent_of_the_mean_size": 32.5, "mean_absolute_difference_in_changes_between_members_as_percent_of_their_mean_size": 29.5}, "CCSD(T) against ωB97M-V": {"on_each_member's_sign": {"agree": 3, "disagree": 0}, "on_each_pair's_order": {"agree": 3, "disagree": 0}, "mean_difference": -0.0333, "mean_absolute_difference_as_percent_of_the_mean_size": 1.9, "mean_absolute_difference_in_changes_between_members_as_percent_of_their_mean_size": 3.2}}}, {"quantity": "log₁₀ K of exchange, with no outer waters", "methods_and_checks": ["Single points in def2-TZVPD and SMD water, with any CCSD(T) in a local approximation (DLPNO) and near its basis limit, on B3LYP-D4's structures and vibrations of the lowest forms that a learned potential proposed, at 25 °C. Each species' form was chosen by ωB97M-V, allowing for outer waters, and so needn't be its lowest without them, or in another method. We found too few measured constants of this sort to check it. As a rough guide, this is the check of our binding constants. Against 553 binding constants that were measured, or follow from measured constants, ωB97M-V's values with no outer waters were 9.3 powers of ten off on average (185% of their mean size), with a mean error of +9.3."], "members": [{"member": "q = 0", "note": "[Si(OH)₄] + C₃H₆O₃ ⇌ [Si(C₃H₅O₃)(OH)₃] + H₂O.", "ωB97M-V": -2.3, "PBE0-D3(BJ)": -2.8, "r²SCAN-D4": -2.7, "LC-ωPBE-D3(BJ)": -2.5, "CCSD(T)": -2.5}, {"member": "q = −1", "note": "[SiO(OH)₃]⁻ + C₃H₆O₃ ⇌ [Si(C₃H₄O₃)(OH)₃]⁻ + H₂O.", "ωB97M-V": 10.0, "PBE0-D3(BJ)": 9.9, "r²SCAN-D4": 9.9, "LC-ωPBE-D3(BJ)": 10.6, "CCSD(T)": 10.0}, {"member": "q = −2", "note": "[SiO₂(OH)₂]²⁻ + C₃H₆O₃ ⇌ [SiO(C₃H₄O₃)(OH)₂]²⁻ + H₂O.", "ωB97M-V": 14.3, "PBE0-D3(BJ)": 14.8, "r²SCAN-D4": 14.9, "LC-ωPBE-D3(BJ)": 14.6, "CCSD(T)": 14.4}], "agreement": {"margin": 0.5, "all methods": {"on_each_member's_sign": {"agree": 3, "disagree": 0}, "on_each_pair's_order": {"agree": 3, "disagree": 0}}, "PBE0-D3(BJ) against ωB97M-V": {"on_each_member's_sign": {"agree": 3, "disagree": 0}, "on_each_pair's_order": {"agree": 3, "disagree": 0}, "mean_difference": -0.0333, "mean_absolute_difference_as_percent_of_the_mean_size": 4.1, "mean_absolute_difference_in_changes_between_members_as_percent_of_their_mean_size": 6.0}, "r²SCAN-D4 against ωB97M-V": {"on_each_member's_sign": {"agree": 3, "disagree": 0}, "on_each_pair's_order": {"agree": 3, "disagree": 0}, "mean_difference": 0.0333, "mean_absolute_difference_as_percent_of_the_mean_size": 4.1, "mean_absolute_difference_in_changes_between_members_as_percent_of_their_mean_size": 6.0}, "LC-ωPBE-D3(BJ) against ωB97M-V": {"on_each_member's_sign": {"agree": 3, "disagree": 0}, "on_each_pair's_order": {"agree": 3, "disagree": 0}, "mean_difference": 0.233, "mean_absolute_difference_as_percent_of_the_mean_size": 4.1, "mean_absolute_difference_in_changes_between_members_as_percent_of_their_mean_size": 4.8}, "CCSD(T) against ωB97M-V": {"on_each_member's_sign": {"agree": 3, "disagree": 0}, "on_each_pair's_order": {"agree": 3, "disagree": 0}, "mean_difference": -0.0333, "mean_absolute_difference_as_percent_of_the_mean_size": 1.1, "mean_absolute_difference_in_changes_between_members_as_percent_of_their_mean_size": 1.8}}}, {"quantity": "the product's shortest bond from the centre to that ligand, in Å", "methods_and_checks": ["B3LYP-D4 in C-PCM water, with no outer waters. Each species' form was chosen by ωB97M-V, allowing for outer waters, and so needn't be its lowest without them, or in another method."], "members": [{"member": "q = 0", "note": "In [Si(C₃H₅O₃)(OH)₃].", "B3LYP-D4": 1.634}, {"member": "q = −1", "note": "In [Si(C₃H₄O₃)(OH)₃]⁻.", "B3LYP-D4": 1.684}, {"member": "q = −2", "note": "In [SiO(C₃H₄O₃)(OH)₂]²⁻.", "B3LYP-D4": 1.676}]}]}